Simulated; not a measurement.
{"formula": "Tl3Ca2Cl7", "space_group": "Cmmm", "property": "refractive index and optical absorption", "method": {"name": "r²SCAN+rVV10 by independent particles, moved to HSE06's gap, without excitons, local fields, phonons or spin–orbit coupling", "program": "dft", "known_error": "In our tests on 54 crystals with direct gaps over 1.2 eV, it missed the refractive index measured below the gap by 3% on average, while Abbe numbers were about a quarter too high, and absorption near the edge was often only half the measured."}, "notes": ["If p, d or f levels of Tl form a band edge, spin–orbit coupling mixes them, which can brighten a weak or forbidden transition, though not one that parity forbids, and can shrink the spread between polarisations.", "The onsets share the error of HSE06's gap. In our tests on ten halides of Tl or Pb, HSE06 without spin–orbit coupling missed the measured gap by 0.3 eV on average, either way.", "In our tests on five halides of Tl or Pb, HSE06's gap with the coupling was 0.4 to 1.0 eV narrower than the measured one.", "Coordinates of k are in the reciprocal axes of the conventional cell.", "The remaining notes are on the crystal's structure and ground state.", "Without spin–orbit coupling, the gap in r²SCAN+rVV10 of a halide of Tl or Pb is typically about 10% too narrow.", "With spin–orbit coupling a gap in r²SCAN+rVV10 is usually too narrow, so it needn't be nearer the real one than the gap without."], "caution": "Some of these results are doubtful; see the notes after them.", "values": {"refractive_index_at_long_wavelengths": 1.88, "electronic_permittivity": 3.54, "refractive_index_at_589_nm": 1.93, "refractive_index_at_589_nm_by_polarisation": {"along a": 1.92, "along b": 1.92, "along c": 1.95}, "birefringence_at_long_wavelengths": 0.026, "birefringence_at_589_nm": 0.029, "abbe_number": 25, "onset_of_direct_absorption_at_1_per_μm_eV": 4.44, "onset_above_band_gap_eV": 0.17, "onset_of_direct_absorption_at_10_per_μm_eV": 5.11, "direct_absorption_at_589_nm_per_μm": 0, "efficiency_of_an_ideal_solar_cell_0.5_μm_thick_by_direct_absorption_percent": 0.0}, "structure": {"cell": {"a": 5.352, "b": 25.234, "c": 5.183}, "sites": [["Tl", "2a", 0, 0, 0], ["Tl", "4i", 0, 0.192, 0], ["Ca", "4j", 0, 0.3936, 0.5], ["Cl", "2c", 0.5, 0, 0.5], ["Cl", "4i", 0, 0.3969, 0], ["Cl", "4j", 0, 0.1009, 0.5], ["Cl", "4j", 0, 0.29, 0.5]], "relaxed_in": "r²SCAN+rVV10", "starting_structure": "a calculated one from the Alexandria database"}, "ground_state": {"method": "r²SCAN+rVV10", "program": "dft", "energy_above_hull_meV_per_atom": 81, "magnetic_order": "none"}, "notes_on_the_results": {"notes": ["Every transition is moved up by 0.75 eV, which makes the least direct gap 4.32 eV, as in HSE06. The band gap in HSE06 is 4.27 eV, and without phonons nothing is absorbed between the two.", "The transition across r²SCAN+rVV10's least direct gap, at a point near k = (0.43, 1, 0), is weak: its Kane energy 2|p|²/m is 0.05 eV, as a mean over polarisations (0.00 along a, 0.16 along b and 0.00 along c). The first transition at that point whose mean Kane energy is 1 eV or more lies 0.72 eV higher.", "Some polarisation reaches 1 per μm at 4.37 eV, and at 4.99 eV all of them do, a spread of 0.62 eV. By axis, it is first reached at 4.37 eV along a, 4.82 eV along b and 4.99 eV along c.", "Up to 11 eV, the mean ε₂, smoothed by 0.1 eV, has a peak of 5.6 at 7.0 eV.", "Spin–orbit coupling, which is left out, narrows the least direct gap by 0.24 eV, and may move the onsets by as much.", "The remaining notes are on the crystal's structure and ground state.", "The crystal's strongest bonds, judged by their lengths, formed layers before its relaxation, and now form a three-dimensional network."]}, "run_times": {"this_property": ["HSE06 single point with band energies (12 atoms, 20 k-points, bands at 7 k-points): 13 s on 16 vCPUs (Intel Xeon).", "r²SCAN+rVV10 single point with independent-particle optics (12 atoms, 60 k-points, 126 bands, k·p interpolation between the k-points): 5.8 min on 4 vCPUs (Intel Xeon).", "r²SCAN+rVV10 single point with independent-particle optics (12 atoms, 60 k-points, 1 k-point for the optics, 41 empty bands): 50 s on 4 vCPUs (Intel Xeon).", "Together these used 30 vCPU-minutes."]}}